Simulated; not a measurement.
{"solid": "TiSi2", "about": "A candidate conductor for atomic layer deposition. It was relaxed from a database's structure, with no shaking. No other forms were searched, so this needn't be the lowest or the usual one.", "method": "Plane-wave PAW DFT, with no Hubbard U or spin–orbit coupling. rev-vdW-DF2 made the structures, and the other functionals are single points on those. Each energy had a search for lower electronic states, and is extrapolated to no smearing. optB88-vdW is close kin to rev-vdW-DF2, so their agreement shows little, and RPBE has no dispersion, which leaves layered and molecular crystals strained or unbound. Every functional's thermal terms come from rev-vdW-DF2's harmonic phonons (by phonopy), at a fixed volume, with no electronic, magnetic or configurational entropy. Melting, sublimation and other changes of phase are ignored.", "lab_check": "Against 26 measured enthalpies of formation of silicides and aluminides, the mean absolute error was 0.032 eV an atom (5.9% of the mean size) in rev-vdW-DF2, 0.046 (8.6%) in r²SCAN+rVV10, 0.049 (9.1%) in optB88-vdW and 0.026 (4.8%) in RPBE. In rev-vdW-DF2, 226 differences between them of over 0.1 eV an atom (0.29 on average) were 15% off, and 100% had the right sign. So rev-vdW-DF2 met our pass mark (0.07 eV an atom and 15%, with differences under 50% off and 85% right in sign). Other solids weren't checked.", "formation_in_eV_an_atom": {"from": "solid Ti and solid Si", "static_energy": {"rev-vdW-DF2": -0.537, "r²SCAN+rVV10": -0.559, "optB88-vdW": -0.433, "RPBE": -0.521}, "agreement_on_that": "The methods agree on the sign, and range over 0.13 eV an atom, or 25% of their mean.", "enthalpy_at_298_K": {"rev-vdW-DF2": -0.539, "r²SCAN+rVV10": -0.561, "optB88-vdW": -0.436, "RPBE": -0.523}, "free_energy_at_200_°C": {"rev-vdW-DF2": -0.529, "r²SCAN+rVV10": -0.551, "optB88-vdW": -0.426, "RPBE": -0.514}, "free_energy_at_300_°C": {"rev-vdW-DF2": -0.527, "r²SCAN+rVV10": -0.55, "optB88-vdW": -0.424, "RPBE": -0.512}, "free_energy_at_400_°C": {"rev-vdW-DF2": -0.526, "r²SCAN+rVV10": -0.548, "optB88-vdW": -0.422, "RPBE": -0.51}}, "in_rev-vdW-DF2": {"space_group": "Fddd (70)", "volume_in_Å³_an_atom": 14.14, "shortest_distances_in_Å": {"Si–Si": 2.533, "Si–Ti": 2.552, "Ti–Ti": 3.205}, "structure": {"cell": {"a_Å": 5.943, "b_Å": 4.9, "c_Å": 4.781, "alpha": 75.735, "beta": 53.037, "gamma": 51.228}, "fractional_positions": "Ti 0.5000 0.5000 0.5000; Ti 0.7500 0.7500 0.7500; Si 0.8362 0.1638 0.8362; Si 0.1638 0.8362 0.1638; Si 0.0862 0.4138 0.0862; Si 0.4138 0.0862 0.4138"}, "phonons": {"atoms_in_the_supercell": 90, "highest_in_cm⁻¹_with_no_LO–TO_splitting": 425, "zero_point_energy_in_eV_an_atom": 0.05, "entropy_at_298_K_in_J/K_a_mole_of_formula_units": 63.9}}, "relaxed_in_each_other_functional": {"r²SCAN+rVV10": {"volume_changes_by_percent": -1.7}, "optB88-vdW": {"volume_changes_by_percent": 1.5}, "RPBE": {"volume_changes_by_percent": 2.1}}, "run_times": ["rev-vdW-DF2 relaxation of a crystal (6 atoms): 12 s on 16 vCPUs (AMD EPYC).", "rev-vdW-DF2 single point, with a search for lower electronic states (6 atoms): 13 s on 16 vCPUs (AMD EPYC).", "r²SCAN+rVV10 single point, with a search for lower electronic states (6 atoms): 23 s on 16 vCPUs (AMD EPYC).", "optB88-vdW single point, with a search for lower electronic states (6 atoms): 14 s on 16 vCPUs (AMD EPYC).", "RPBE single point, with a search for lower electronic states (6 atoms): 13 s on 16 vCPUs (AMD EPYC).", "rev-vdW-DF2 forces for phonopy's finite displacements, in the DFT code (90 atoms): 534 s on 16 vCPUs (AMD EPYC).", "r²SCAN+rVV10 relaxation of a crystal (6 atoms): 12 s on 16 vCPUs (AMD EPYC).", "optB88-vdW relaxation of a crystal (6 atoms): 11 s on 16 vCPUs (AMD EPYC).", "RPBE relaxation of a crystal (6 atoms): 11 s on 16 vCPUs (AMD EPYC)."]}